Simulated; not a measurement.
{"formula": "In", "space_group": "I4/mmm", "property": "dilute substitutional solute", "of": {"solute": "Y"}, "method": {"name": "r²SCAN supercell, relaxed in a fixed cell and corrected for its strain", "program": "dft", "known_error": "In pure non-magnetic metals, plain r²SCAN missed 22 measured heats of solution by 0.13 eV on average and up to 0.5, 32 changes of volume by 0.6 Å³ and up to 3.8, with transition metals' the worst, and 18 bindings with a vacancy by 0.07 eV and up to 0.2, and all three heats at saturation were 0.3 to 0.7 eV too high."}, "notes": ["One atom of Y took the place of one of In in a supercell of 48 atoms that repeats every 9.3 Å, and the atoms were relaxed in the fixed cell.", "No site between the atoms was calculated. Each relaxation kept its starting symmetry, so a lower form with less would have been missed. Zero-point motion and the entropy of vibrations are left out."], "values": {"replaces": "In", "heat_of_solution_from_its_element_eV": -1.57, "heat_of_solution_at_saturation_eV": 0.54, "change_of_volume_Å3_per_solute_atom": -4.0, "strongest_binding_with_a_neighbouring_vacancy_eV": null}, "structure": {"cell": {"a": 3.286, "c": 4.872}, "sites": [["In", "2a", 0, 0, 0]], "relaxed_in": "r²SCAN", "starting_structure": "a measured one from the Crystallography Open Database"}, "ground_state": {"method": "r²SCAN", "program": "dft", "energy_above_hull_meV_per_atom": 0, "magnetic_order": "none"}, "notes_on_the_results": {"notes": ["With a vacancy of In at 3.29 Å, a check fails. Of the 24 atoms over 5.7 Å away, it moves 20 by more than the 0.5 Å that is allowed. The largest such move is In's 1.39 Å, so the supercell may be too small for it, or the crystal unstable. With the atom put back, the supercell doesn't return to the crystal's state, but stays 0.23 eV above it. So any figure below for the binding energy is only as calculated, and doesn't count as a value.", "Its heat of solution is −1.57 eV, counted from hcp Y (space group P6_3/mmc, ferromagnetic in r²SCAN, unlike the real metal; the moments lower it by about 40 meV per atom), so dissolving it gives off heat. At saturation the heat is 0.54 eV, with a chemical potential, counted from the element at 0 K, of −2.11 eV for Y, in equilibrium with solid YIn₃ from the Materials Project. The higher that is, the less dissolves.", "Relaxing moves the nearest atoms: 12 In by 0.01 Å inwards on average. By the cell's stress and the host's bulk modulus, each atom of Y would shrink the crystal by 4.0 Å³, or 15% of a mean atom's volume. No moment was put on the solute.", "Its binding energy with a vacancy of In at 3.29 Å is 0.00 eV, which is too little to tell from none. There the Y moves 0.43 Å towards the empty site. With other neighbours it is −0.17 eV for In at 3.37 Å. Each is counted from the solute and the vacancy in cells of their own, with every cell corrected for its strain."]}, "run_times": {"this_property": ["Choice of a supercell: 3 s on 16 vCPUs (Intel Xeon).", "r²SCAN single point, 3 runs (1 atom, 6,144 k-points): 31 to 36 s each on 4 vCPUs (AMD EPYC), summing to 1.7 min.", "r²SCAN single point, 6 runs (128 k-points): from 45 s (47 atoms) to 2.7 min (48 atoms) on 16 vCPUs (AMD EPYC), summing to 11 min.", "r²SCAN relaxation in a fixed cell, 8 runs (18 k-points): from 23 s (48 atoms, 4 steps) to 3.7 min (47 atoms, 19 steps) on 16 vCPUs (AMD EPYC), summing to 9.8 min.", "Together these used 5.6 vCPU-hours.", "Its runs, timed or not, include those on the perfect crystal, but not any shared ones behind its elements' energies and its competing phases."]}}